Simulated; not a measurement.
{"formula": "Sr2Bi2O7", "space_group": "Imma", "property": "band gap under pressure", "method": {"name": "r²SCAN, from cells of slightly less and more volume with the shape and atoms relaxed, at 0 K", "program": "dft", "known_error": "In our tests of r²SCAN on nine mostly stiff crystals without moments, the gap's dE/d ln V was on average 1.0 eV from the measured one and its dE/dP 7 meV per GPa, though a soft crystal's error per GPa can be many times that."}, "notes": ["The slopes leave out spin–orbit coupling, which can change them."], "values": {"gap_slope_with_pressure_meV_per_GPa": 36.9, "gap_slope_with_log_volume_eV": -4.33, "least_direct_gap_slope_with_log_volume_eV": -5.06, "hydrostatic_bulk_modulus_GPa": 117}, "structure": {"cell": {"a": 7.814, "b": 10.811, "c": 7.892}, "sites": [["Sr", "4a", 0, 0, 0], ["Sr", "4c", 0.25, 0.25, 0.25], ["Bi", "4b", 0, 0, 0.5], ["Bi", "4d", 0.25, 0.25, 0.75], ["O", "4e", 0, 0.25, 0.8526], ["O", "8h", 0, 0.0949, 0.2747], ["O", "16j", 0.2115, 0.1185, 0.5599]], "relaxed_in": "r²SCAN", "starting_structure": "a guess, made by putting other elements into another crystal's structure, and relaxing or resizing it with learned potentials"}, "ground_state": {"method": "r²SCAN", "program": "dft", "energy_above_hull_meV_per_atom": 0, "band_gap_eV": 0.79, "band_gap_with_spin_orbit_eV": 0.83, "magnetic_order": "none"}, "notes_on_the_results": {"notes": ["With 2% less and more volume (steps of 0.02 in ln V), and the shape and atoms relaxed, the pressure changes by +2.45 and −2.24 GPa, which is a bulk modulus of 117 GPa. Each 1% of volume changes a by 0.29%, b by 0.34% and c by 0.37%.", "The r²SCAN gap changes by +87 meV when squeezed and by −86 meV when stretched, so dE/d ln V is −4.33 eV and dE/dP is 36.9 meV per GPa.", "The least direct gap changes by +102 meV when squeezed and by −100 meV when stretched, so its dE/d ln V is −5.06 eV and its dE/dP is 43.1 meV per GPa.", "The remaining notes are on the crystal's structure and ground state.", "At its size, the gap in r²SCAN is typically 20 to 40% too narrow, by our tests, and can be under half the real one."]}, "run_times": {"this_property": ["r²SCAN relaxation in a fixed cell, 6 runs (22 atoms, 5×5×5 k-mesh): from 9 s (1 step) to 16 s (3 steps) on 16 vCPUs (AMD EPYC), summing to 80 s.", "r²SCAN single point with band energies, 3 runs (22 atoms, 4×4×4 k-mesh, bands at 19 k-points): 5 to 8 s each on 16 vCPUs (AMD EPYC), summing to 20 s.", "Together these used 27 vCPU-minutes."]}}